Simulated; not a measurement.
{"defect": "Si in place of Al", "place": "0.5 Å into the amorphous Al₂O₃ from interface 1, amorphous InGaZnO₄ under amorphous Al₂O₃", "stack": "amorphous Al₂O₃ on amorphous InGaZnO₄", "series": ["Si on the Al site of amorphous Al₂O₃ in a stack of amorphous Al₂O₃ on amorphous InGaZnO₄, by its depth at interface 1, amorphous InGaZnO₄ under amorphous Al₂O₃"], "model": "The clean cell has 270 atoms and is 11.0 × 11.0 Å in the plane. It repeats 14 Å of amorphous InGaZnO₄ and 11 Å of amorphous Al₂O₃, with no vacuum. The periodic stack has 14 Å of amorphous InGaZnO₄ and 11 Å of amorphous Al₂O₃, with two abrupt interfaces and no hydrogen. Both glasses were melted and quenched together, with walls to keep their cations from mixing, on the learned potential NEP89, and then annealed on the learned potential PET-MAD, while a restraint kept the layers from polarising along the normal. This one was chosen from 8 that r²SCAN relaxed, by their energies, gaps, built-in fields and odd coordinations. r²SCAN aged it by keeping whichever of 630 local disturbances lowered it, and relaxed its atoms and its period at a fixed area. The disorder of so small a cell leaves a built-in field of about 0.4 V/nm in the amorphous InGaZnO₄, in r²SCAN. It is one model of many possible local structures.", "method": "Plane-wave PAW DFT in our DFT code, with waves that fade out about a cutoff of 510 eV and end at 561, the one k-point (¼, ¼, ¼) and 0.01 eV of Gaussian smearing. The meta-GGA r²SCAN and the screened hybrid HSE06 each relaxed all the atoms, at a fixed lattice. The learned potential PET-MAD, which knows no charge, relaxed 48 starts near this site and proposed 14 forms. Rough neutral single points, and then the relaxed states' orbitals, suggested which charges could be stable with the Fermi level between about 0.0 and 4.2 eV on HSE06's scale below. No charge past ±4 was tried, nor past ±2 in a cell that differs from the clean one only by an O atom or an added H. r²SCAN relaxed the likeliest forms, and some that were built by rule, with the charge +1 or 0. In each charge that it held, it also relaxed any new form among the lowest two that another learned potential found from those forms and 32 or more distortions. That search had two rounds, whose starts and forms are counted together, repeats included. The second had more and other distortions, and handed up to twice as many forms to r²SCAN. HSE06 relaxed the lowest of them and further starts, with the charge +1 or 0. Each charge's lowest state was then solved again, in every functional, with a free spin and a search for lower electronic states. A charge counts only if it stays at the defect. Its periodic images are removed by this study's own solution of Komsa and Pasquarello's model, with a Gaussian charge and a fitted dipole between layers of calculated permittivity, lined up at the far atoms. As a check, HSE06 relaxed each state again in a cell of twice the area, without that search. A layer's band edges are calculated apart, in the same functional on a k-mesh, and lined up by the potential at its inner atoms. They are the bulk material's, and lack a thin layer's confinement, though a monolayer's are those of the lone sheet. A crystal's have r²SCAN's shift from spin–orbit coupling, which nothing else has, and a glass's lie in the tails of its bands. No energy has vibrations or temperature.", "known_errors": "Against 10 measured levels of dangling bonds at Si and SiC under SiO₂, HSE06 was 0.58 eV off on average (28% of the gap). That failed our check, as it did no better between like cases than predicting no change. On Si its +1/0 levels were on average 0.31 eV too low (28%), and its 0/−1 levels 0.13 eV too high (12%). On SiC those of a C adatom over a second-layer C, which may not be the measured centre, were 2.01 eV too high (62%). Against 46 measured levels of main-group defects in bulk crystals, placed in the middle of such stacks' channels, HSE06 gave a value for 43, and was 0.13 eV off on average (7% of the gap). That missed our marks, but beat predicting no change between like cases. Against 24 measured levels of transition metals placed likewise, HSE06 was 0.18 eV off on average (13% of the gap). That passed our check. Against 9 measured levels in insulators, which are less surely assigned, HSE06 gave a value for 7, and was 0.54 eV off on average (8% of the insulator's calculated gap), mostly too low. That missed our marks, but beat predicting no change between like cases. Against 36 measured valence offsets at insulators, HSE06 was 0.73 eV off on average (36% of their size), mostly too low. That missed our marks, but beat predicting no change between like cases. HSE06's isotropic hyperfine couplings were a median of 22% from 9 measured ones. That missed our marks, but beat predicting no change between like cases. This stack's HSE06 barrier for holes from amorphous InGaZnO₄ into amorphous Al₂O₃, as a mean over its interfaces, is 1.21 eV (127%) under one laboratory's measurement, and has the opposite sign, so which side's band edge is the higher is probably wrong here. A 4×4 k-mesh moved r²SCAN's formation energies of seven defects by up to 0.03 eV (about 1%) in a stack on Si that is 12 Å wide, and a Si vacancy's by 0.18 eV (about 5%) in one of 11 Å. The search for forms had one round unless the method says two, and it can miss a lower one, above all in a glass. After one round, a harder search put some charge over 0.1 eV lower in r²SCAN in 18 of 70 random defects, by 0.55 eV on average (19% of those formation energies) and up to 1.3. After two, a third round did so in 8 of 50 others, by 0.47 eV on average (23% of those formation energies) and up to 1.0. A state with fewer than two unpaired electrons had our DFT code's light search for lower electronic states, and its standard one lowered none of 180 such states. In 139 defects, VASP's r²SCAN levels on the same structures differed by 0.02 eV on average (0.8% of the first layer's HSE06 gap).", "notes": ["None of the other charges that were tried gave HSE06 a deep level in that range. This cell can't show a shallow level.", "The defect may have further levels in its own layer's wider gap, since a charge whose orbital lies in the bands of amorphous InGaZnO₄ can't be kept on it here.", "In HSE06 the valence band of amorphous Al₂O₃ reaches into the gap of amorphous InGaZnO₄, to 0.37 eV, so a level or a Fermi level under that lies in that band."], "conventions": "Edges, levels and orbitals count from each functional's own valence edge of amorphous InGaZnO₄, where that layer comes nearest to the defect. A formation energy has the Fermi level there, and exchanges atoms with Si and fcc Al. A solid element has its r²SCAN structure, a dense k-mesh, and no spin unless it's Cr, Mn, Fe, Co or Ni. A hybrid's energy for a metal is a doubtful zero, as the program often warned there of an unstable state, and its search lowered Co and Ni by 0.1 to 0.3 eV an atom. Atoms keep their numbers in the clean stack. The near atoms' places count from the defect's centre, with z across the layers. Each is at its periodic image nearest that, so a bond may cross the cell's edge. An IAO charge is an atom's charge in our DFT code's intrinsic atomic orbitals.", "the_site_in_the_clean_stack_in_HSE06": {"atoms": [{"atom": "Al169", "bonds_angstrom": ["O 1.700", "O 1.733", "O 1.752", "O 1.789"], "bond_angles_degrees": [100.1, 102.6, 107.6, 107.9, 114.3, 124.5], "iao_charge": 1.35}]}, "band_edges_eV": {"HSE06": {"amorphous InGaZnO₄": {"valence": 0.0, "conduction": 2.62}, "amorphous Al₂O₃": {"valence": 0.37, "conduction": 5.81}}, "HISS": {"amorphous InGaZnO₄": {"valence": 0.0, "conduction": 3.55}, "amorphous Al₂O₃": {"valence": 0.3, "conduction": 6.81}}, "TASK": {"amorphous InGaZnO₄": {"valence": 0.0, "conduction": 2.47}, "amorphous Al₂O₃": {"valence": 0.27, "conduction": 6.39}}, "r²SCAN": {"amorphous InGaZnO₄": {"valence": 0.0, "conduction": 1.51}, "amorphous Al₂O₃": {"valence": 0.34, "conduction": 4.71}}}, "lowest held charges as the Fermi level rises through the gap of amorphous InGaZnO₄": {"HSE06": ["+1"], "HISS": ["+1"], "TASK": ["+1"], "r²SCAN": ["+1"]}, "charge_states": [{"charge": "+1", "formation_energy_eV": {"HSE06": -2.69, "HISS": -3.18, "r²SCAN": -1.72}, "in_HSE06": {"net_spin_moment_mu_B": 0, "atoms": [{"atom": "Si271", "bonds_angstrom": {"O105": 1.593, "O254": 1.616, "O113": 1.646, "O119": 1.652}, "bond_angles_degrees": [102.7, 104.3, 108.7, 109.4, 112.5, 119.1], "iao_charge": 1.79}], "new_bonds_angstrom": {"O105–Si271": 1.59, "O113–Si271": 1.65, "O119–Si271": 1.65, "Al146–O213": 2.22, "O254–Si271": 1.62}, "largest_move_of_a_host_atom_angstrom": {"within 5 Å": 0.18, "beyond": 0.12}, "included_correction_for_periodic_images_eV": 0.08, "near_atoms_angstrom": {"Si271": [0.0, 0.0, 0.0], "O105": [-0.14, -1.27, -0.95], "O254": [1.29, -0.19, 0.95], "O113": [-1.33, 0.23, 0.95], "O119": [-0.04, 1.26, -1.07], "O268": [2.71, 0.39, -1.15], "O82": [0.09, -2.69, 1.37], "Al153": [1.85, -1.94, 1.41], "Ga12": [1.76, 2.14, -1.31], "Al149": [-0.54, -2.97, -0.55], "Ga7": [-1.85, 1.97, -1.47], "Al146": [-1.74, 2.01, 1.56], "O133": [-0.06, 2.65, 1.71], "Al180": [3.09, 0.55, 0.65], "Al182": [-2.95, -0.53, 1.34], "O259": [2.56, 2.27, 0.45], "In40": [0.56, -1.65, -3.09]}}, "change of HSE06's formation energy in a cell of twice the area, eV": 0.03, "higher_forms_without_the_electronic_search": {"r²SCAN": [{"eV_higher": 0.41, "net_spin_moment_mu_B": 0, "new_bonds_angstrom": {"Ga6–O258": 2.19, "Ga7–O264": 2.09, "Ga14–O268": 1.9, "Zn44–O104": 2.1, "O105–Si271": 1.59, "O113–Si271": 1.66, "O119–Si271": 1.59, "O254–Si271": 1.63}, "broken_bonds_angstrom": {"Ga7–O119": 3.77, "Ga12–O268": 2.65, "Zn44–O264": 2.76}}, {"eV_higher": 1.38, "net_spin_moment_mu_B": 0, "new_bonds_angstrom": {"O82–Si271": 1.69, "O98–Al182": 2.07, "O105–Si271": 1.6, "O113–Si271": 1.64, "O254–Si271": 1.61}, "broken_bonds_angstrom": {"O82–Al149": 2.58}}]}}], "to_add_to_HSE06's_formation_energies_eV": {"with Al from amorphous Al₂O₃ that is in equilibrium with the element O": -7.49}, "charges_tried_and_not_held": {"HSE06": {"0": "an electron lay in the stack's own empty states, wholly or in part"}, "r²SCAN": {"0": "an electron lay in the stack's own empty states, wholly or in part"}}, "agreement_of_the_functionals": {"formation_energies_of_one_sign": "1 of 1"}, "run_times": ["r²SCAN relaxation in our DFT code (270 atoms): 71 s on 16 vCPUs (AMD EPYC).", "search of the defect's forms with the learned potential PET-MAD, 2 runs (270 atoms): 214 to 220 s each on 16 vCPUs (AMD EPYC, Intel Xeon).", "r²SCAN single point with a search for lower states in our DFT code (270 atoms): 135 s on 16 vCPUs (AMD EPYC).", "r²SCAN rough single points on the proposed forms in our DFT code, 4 runs (270 atoms): 121 to 172 s each on 16 vCPUs (AMD EPYC 9755).", "r²SCAN relaxation in our DFT code, 8 runs (270 atoms): 13 to 25 s each on one H100.", "relaxations with a learned potential, and not DFT, 2 runs (270 atoms): 9 to 15 s each on one shared H100.", "r²SCAN single point with a search for lower states in our DFT code (270 atoms): 17 s on one H100.", "HSE06 relaxation in our DFT code (270 atoms): 19 s on one H200.", "HSE06 single point with a search for lower states in our DFT code (270 atoms): 35 s on one H200.", "HSE06 relaxation in our DFT code, 3 runs (270 to 540 atoms): 17 to 38 s each on one H100.", "HSE06 single point with a search for lower states in our DFT code (270 atoms): 39 s on one H100.", "HISS single point with a search for lower states in our DFT code, 2 runs (270 atoms): 56 to 63 s each on one H100.", "TASK single point with a search for lower states in our DFT code (270 atoms): 20 s on one H100.", "TASK single point with a search for lower states in our DFT code (270 atoms): 129 s on 16 vCPUs (AMD EPYC).", "HSE06 relaxation in our DFT code (540 atoms): 555 s on 60 vCPUs (Intel Xeon)."]}